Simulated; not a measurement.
{"formula": "La6Pt13In4", "space_group": "Im-3m", "property": "relaxed structure and formation energy", "method": {"name": "r²SCAN", "program": "our DFT code", "known_error": "On alloys and other crystals with few anions or none in our tests, it missed measured formation enthalpies by 0.05 eV per atom and volumes by 1.5% on average. Its competing phases and elements may have used any of our builds. Put on one zero, their energies agreed within 0.13 meV per atom in nine of ten, but about one magnetic run in fifty ended in another state."}, "notes": ["A learned potential took the relaxation's first steps, and DFT finished it. No distortion of lower symmetry was looked for, except any that an order of spins or orbitals brings, so the crystal may be unstable against one.", "The values with spin–orbit coupling rest on a further run, with no atom moved. All the others leave it out. In our tests on six compounds, our DFT code and VASP differed by 0.01 eV per atom on average in the coupling's effect on the formation energy.", "The hull is built from a list of measured and predicted phases of these elements, in the same method. Most of those were relaxed by a learned potential and then loosely by DFT, which in a few left the potential's cell as it was.", "In our tests the cohesive energies of 22 transition metals missed by 0.4 eV per atom on average, and a compound carries its elements' errors in proportion.", "The states at the Fermi level are averaged over about 0.1 eV.", "A label such as Pt1 counts that element's sites, in the structure's order.", "The formation energy is relative to double hcp La, fcc Pt and tetragonal In.", "Our list of phases has no other structure of this formula, so none was compared."], "values": {"formation_energy_eV_per_atom": -1.036, "energy_above_hull_meV_per_atom": 22, "cohesive_energy_eV_per_atom": 5.69, "band_gap_eV": 0.0, "states_at_fermi_level_per_eV_per_atom": 0.43, "unenhanced_sommerfeld_coefficient_mJ_per_K2_per_mol_of_atoms": 1.02, "density_g_per_cm3": 12.97, "volume_Å3_per_atom": 21.32, "magnetic_order": "none", "formation_energy_with_spin_orbit_eV_per_atom": -1.002, "band_gap_with_spin_orbit_eV": 0.0, "states_at_fermi_level_with_spin_orbit_per_eV_per_atom": 0.37, "dimensions_of_bonding": 3, "is_polar": false, "nearest_neighbours_Å": {"Pt–In": 2.71, "La–Pt": 3.01}, "neighbours": {"La": "9 Pt (1 at 3.01, 4 at 3.11 and 4 at 3.26 Å) and 4 In at 3.55 Å", "Pt1": "6 La at 3.01 Å [octahedron]", "Pt2": "2 In at 2.71 Å, 6 Pt (4 at 2.87 and 2 at 3.43 Å) and 4 La (2 at 3.11 and 2 at 3.26 Å)", "In": "6 Pt at 2.71 Å and 6 La at 3.55 Å [icosahedron]"}, "shortest_distances_of_other_pairs_Å": {"La–La": 3.91}, "lowest_mixture_of_other_formulas": [{"formula": "La7Pt16", "space_group": "I-42m", "share_of_atoms": 0.562, "formation_energy_eV_per_atom": -1.148, "structure_is_by_analogy": true}, {"formula": "LaPt2In2", "space_group": "P2_1/m", "share_of_atoms": 0.408, "formation_energy_eV_per_atom": -0.937, "structure_is_by_analogy": true}, {"formula": "La3Pt4In4", "space_group": "Immm", "share_of_atoms": 0.03, "formation_energy_eV_per_atom": -1.033, "structure_is_from": "Alexandria"}], "energy_above_that_mixture_meV_per_atom": 22}, "structure": {"cell": {"a": 9.935}, "sites": [["La", "12e", 0.303, 0, 0], ["Pt", "2a", 0, 0, 0], ["Pt", "24h", 0, 0.3275, 0.3275], ["In", "8c", 0.25, 0.25, 0.25]], "relaxed_in": "r²SCAN", "before_relaxation": {"source": "a guess, made by putting other elements into a known structure and scaling its cell", "space_group": "Im-3m", "cell": {"a": 9.983}, "sites": [["La", "12e", 0.3004, 0, 0], ["Pt", "2a", 0, 0, 0], ["Pt", "24h", 0, 0.3243, 0.3243], ["In", "8c", 0.25, 0.25, 0.25]]}}, "notes_on_the_results": {"notes": ["No lower state came from starting with parallel or opposed spins."]}, "run_times": {"relaxation_and_ground_state": ["The learned potential PET-MAD, first guess at the structure, which DFT may not use (23 atoms): 11 s on 4 vCPUs (AMD EPYC).", "Our DFT code, r²SCAN single point, 6 runs (23 atoms): from 17 s (4×4×4 k-mesh, light settings) to 66 s (6×6×6 k-mesh) on 4 vCPUs (Intel Xeon), summing to 3.8 min.", "Our DFT code, r²SCAN single point, 5 runs (spin-polarised, light settings): from 18 s (23 atoms, 4×4×4 k-mesh) to 64 s (46 atoms, 32 k-points) on 16 vCPUs (Intel Xeon), summing to 3.3 min.", "Our DFT code, r²SCAN relaxation (23 atoms, 5×5×5 k-mesh, 4 steps): 23 s on 16 vCPUs (Intel Xeon).", "Our DFT code, r²SCAN single point with band energies (23 atoms, 5×5×5 k-mesh, bands at 29 k-points): 29 s on 16 vCPUs (Intel Xeon).", "Our DFT code, r²SCAN single point with density of states (23 atoms, 32 k-points, 256-point k-mesh for the density of states): 15 s on 16 vCPUs (Intel Xeon).", "Our DFT code, r²SCAN+SOC single point with density of states (23 atoms, 32 k-points, 256-point k-mesh for the density of states): 51 s on 16 vCPUs (Intel Xeon).", "Together these used 1.7 vCPU-hours."]}}